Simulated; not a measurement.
{"series": "Capture at the levels of N_O–Sc_Hf in Hf₀.₅Zr₀.₅O₂ in hafnia's polar orthorhombic form, with Hf and Zr in alternate (001) planes", "what_changes": "the charge", "about": "These values are gathered from the members' own records, and the series may have further members that aren't given here. A pair of members is compared in the methods that have both. The methods disagree on it if two put it in opposite orders, each by more than any stated margin, and it's otherwise too close to tell if one is within that margin. Signs are counted likewise. A percentage is null where the mean size is within the margin. Agreement between methods doesn't show that they're right.", "quantities": [{"quantity": "the level above the valence band, in eV", "methods_and_checks": ["DFT, in supercells of 120 to 224 sites, with the screened hybrid HSE06, r²SCAN with 1/ε∞ of exact exchange (DD-r²SCAN), the middle-range hybrid HISS and plain r²SCAN. Each has its own band edges and its own curves, along the line between the two charges' minima. A small v is a vacancy. HSE06's levels passed their lab check, missing 55 measured ones, mostly in Si, Ge and GaN, by 0.13 eV on average (10% of the gap), while HISS's and r²SCAN's failed it. HSE06's differences within a host missed by 0.14 eV, nearly their own mean size, its only three in oxides were about 0.4 eV too shallow, and no gate oxide or silicon nitride was checked."], "members": [{"member": "(+3/+2)", "note": "It lies on site 2 of O's 4 kinds (2 Hf and 1 Zr at a mean 2.11 Å in the crystal). Its own record has further notes. In N_O–Sc_Hf(+3), N has left its site. In N_O–Sc_Hf(+2), N has left its site.", "HSE06": 1.62, "DD-r²SCAN": 1.97, "HISS": 2.16, "r²SCAN": 0.82}, {"member": "(0/-1)", "note": "It lies on site 2 of O's 4 kinds (2 Hf and 1 Zr at a mean 2.11 Å in the crystal). -1 is never the stable charge. Its own record has further notes.", "HSE06": 2.37, "DD-r²SCAN": 2.48, "HISS": 2.81, "r²SCAN": 1.38}], "agreement": {"margin": 0.03, "all methods": {"on_each_member's_sign": {"disagree": 0}, "on_each_pair's_order": {"disagree": 0}}, "DD-r²SCAN against HSE06": {"on_each_member's_sign": {"disagree": 0}, "on_each_pair's_order": {"disagree": 0}, "mean_difference": 0.23, "mean_absolute_difference_as_percent_of_the_mean_size": 11.5, "mean_absolute_difference_in_changes_between_members_as_percent_of_their_mean_size": 32.0}, "HISS against HSE06": {"on_each_member's_sign": {"disagree": 0}, "on_each_pair's_order": {"disagree": 0}, "mean_difference": 0.49, "mean_absolute_difference_as_percent_of_the_mean_size": 24.6, "mean_absolute_difference_in_changes_between_members_as_percent_of_their_mean_size": 13.3}, "r²SCAN against HSE06": {"on_each_member's_sign": {"disagree": 0}, "on_each_pair's_order": {"disagree": 0}, "mean_difference": -0.895, "mean_absolute_difference_as_percent_of_the_mean_size": 44.9, "mean_absolute_difference_in_changes_between_members_as_percent_of_their_mean_size": 25.3}}}, {"quantity": "the mean of the two charges' relaxation energies, in eV", "methods_and_checks": ["DFT, in supercells of 120 to 224 sites, with the screened hybrid HSE06, r²SCAN with 1/ε∞ of exact exchange (DD-r²SCAN), the middle-range hybrid HISS and plain r²SCAN. Each has its own band edges and its own curves, along the line between the two charges' minima. A small v is a vacancy. These missed their lab check: 20 in HSE06, mostly in GaN, were too large by 0.17 eV on average (53% of their mean), as an offset and not a factor, though changes within a host were good to 28%."], "members": [{"member": "(+3/+2)", "note": "It lies on site 2 of O's 4 kinds (2 Hf and 1 Zr at a mean 2.11 Å in the crystal). Its own record has further notes. In N_O–Sc_Hf(+3), N has left its site. In N_O–Sc_Hf(+2), N has left its site. r²SCAN's rests on an extended curve.", "HSE06": 1.45, "DD-r²SCAN": 1.5, "r²SCAN": 1.29}, {"member": "(0/-1)", "note": "It lies on site 2 of O's 4 kinds (2 Hf and 1 Zr at a mean 2.11 Å in the crystal). -1 is never the stable charge. Its own record has further notes. HSE06's, DD-r²SCAN's, HISS's and r²SCAN's rest on an extended curve.", "HSE06": 3.19, "DD-r²SCAN": 3.35, "HISS": 3.59, "r²SCAN": 2.83}]}, {"quantity": "the classical barrier to capturing an electron, in eV, where the level is in the gap and the curves give one under 2.5", "methods_and_checks": ["DFT, in supercells of 120 to 224 sites, with the screened hybrid HSE06, r²SCAN with 1/ε∞ of exact exchange (DD-r²SCAN), the middle-range hybrid HISS and plain r²SCAN. Each has its own band edges and its own curves, along the line between the two charges' minima. A small v is a vacancy. These missed their lab check: half of 16 in HSE06 were 0.12 to 2.3 eV where the measured activation energy is under 0.09, so a high one doesn't show that the real capture is slow."], "members": [{"member": "(+3/+2)", "note": "It lies on site 2 of O's 4 kinds (2 Hf and 1 Zr at a mean 2.11 Å in the crystal). Its own record has further notes. In N_O–Sc_Hf(+3), N has left its site. In N_O–Sc_Hf(+2), N has left its site."}, {"member": "(0/-1)", "note": "It lies on site 2 of O's 4 kinds (2 Hf and 1 Zr at a mean 2.11 Å in the crystal). -1 is never the stable charge. Its own record has further notes. HSE06's, DD-r²SCAN's, HISS's and r²SCAN's rest on an extended curve.", "HSE06": 0.09, "DD-r²SCAN": 0.03, "r²SCAN": 0.08}]}, {"quantity": "the classical barrier to capturing a hole, in eV, where the level is in the gap and the curves give one under 2.5", "methods_and_checks": ["DFT, in supercells of 120 to 224 sites, with the screened hybrid HSE06, r²SCAN with 1/ε∞ of exact exchange (DD-r²SCAN), the middle-range hybrid HISS and plain r²SCAN. Each has its own band edges and its own curves, along the line between the two charges' minima. A small v is a vacancy. These missed their lab check: half of 16 in HSE06 were 0.12 to 2.3 eV where the measured activation energy is under 0.09, so a high one doesn't show that the real capture is slow."], "members": [{"member": "(+3/+2)", "note": "It lies on site 2 of O's 4 kinds (2 Hf and 1 Zr at a mean 2.11 Å in the crystal). Its own record has further notes. In N_O–Sc_Hf(+3), N has left its site. In N_O–Sc_Hf(+2), N has left its site. r²SCAN's rests on an extended curve.", "HSE06": 0.01, "DD-r²SCAN": 0.05, "HISS": 0.07, "r²SCAN": 0.04}, {"member": "(0/-1)", "note": "It lies on site 2 of O's 4 kinds (2 Hf and 1 Zr at a mean 2.11 Å in the crystal). -1 is never the stable charge. Its own record has further notes.", "HSE06": 0.0, "DD-r²SCAN": 0.01, "HISS": 0.01}]}]}